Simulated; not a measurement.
{"formula": "MnNiPtZn", "space_group": "I-4m2", "property": "altermagnetism and spin splitting", "method": {"name": "r²SCAN", "program": "dft", "known_error": "Its classing of a given order agreed with a second analysis for all 137 antiferromagnets in our tests, so it is as sure as the calculated order and structure."}, "notes": ["The values leave out spin–orbit coupling.", "The remaining notes are on the crystal's structure and ground state.", "r²SCAN can give a metal moments that are too large, or that the real one lacks, and can choose the wrong order."], "structure": {"cell": {"a": 3.882, "c": 7.014}, "sites": [["Mn", "2a", 0, 0, 0], ["Ni", "2c", 0, 0.5, 0.25], ["Pt", "2d", 0, 0.5, 0.75], ["Zn", "2b", 0, 0, 0.5]], "relaxed_in": "r²SCAN", "starting_structure": "a calculated one from the Open Quantum Materials Database"}, "values": {"is_altermagnet": false, "largest_spin_moment_within_a_sphere_μB": 3.86}, "ground_state": {"method": "r²SCAN", "program": "dft", "energy_above_hull_meV_per_atom": 18, "magnetic_order": "antiferromagnetic"}, "notes_on_the_results": {"notes": ["In the calculated order, spins are parallel out to 3.88 Å, and opposed in all of the Mn–Mn pairs at 4.45 Å and in none at 5.49 Å. The real crystal's pattern can be another.", "It isn't an altermagnet, since a translation takes one spin's atoms to the other's, which makes the two spins' bands the same at every k-point. None of the orders that were searched is one."]}}